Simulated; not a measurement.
{"formula": "CdP2", "space_group": "P4_32_12", "property": "the electronic and static permittivities, Born charges and optical vibrations at Γ", "method": {"name": "the dielectric response, starting from the crystal as relaxed in HSE06", "program": "our DFT code", "run_in": "HSE06", "by_quantity": ["birefringence: HSE06, of the electrons alone, at long wavelengths; in size", "refractive index: HSE06, of the electrons alone, at long wavelengths"], "in_general": "Perturbation theory gives the electronic permittivity and, except in most magnets, the Born charges. Where it can't take the ground state's functional, another stands in. Harmonic vibrations give the ions' part. Against measurements, r²SCAN's electronic permittivity was typically 5% off (HSE06's 2%), at worst 31% high or 66% low, and the top frequency 3%. Across 120 crystals, r²SCAN's static permittivity was typically 4% off below 20, and 21% above. Our DFT code gives the electrons' response and force constants. A repeat uses VASP. Our own scripts take slopes where runs give only forces or Berry phases, impose symmetry and sum rules, find the modes, and apply Gonze and Lee's formulas.", "caveats": ["Our DFT code calculated the response to a field and the vibrations at Γ by perturbation theory in HSE06, for the relaxed crystal. The force constants come from a coarser k-mesh than usual, and are corrected by the change that r²SCAN shows between the two. The field's k-mesh was a little too coarse. So the response is corrected by two thirds of the change that r²SCAN shows from that mesh to a converged one, since HSE06's electronic permittivity changed by about that share in our tests."]}, "values": {"electronic_permittivity": 8.15, "static_permittivity": 9.9, "refractive_index": 2.855, "birefringence": 0.095, "lowest_optical_vibration_at_Γ_in_cm⁻¹": 42, "highest_vibration_at_Γ_without_the_longitudinal_shift_in_cm⁻¹": 481, "highest_vibration_at_Γ_with_the_longitudinal_shift_in_cm⁻¹": 481}, "structure": {"cell": {"a": 5.323, "c": 19.86}, "sites": [["Cd", "8b", 0.1292, 0.3464, 0.2014], ["P", "8b", 0.0181, 0.0243, 0.6258], ["P", "8b", 0.1918, 0.712, 0.4345]], "relaxed_in": "HSE06", "starting_structure": "a calculated one from the Materials Project"}, "notes_on_the_results": {"notes": ["Our DFT code calculated the response to a field and the vibrations at Γ by perturbation theory in HSE06, for the relaxed crystal. The force constants come from a coarser k-mesh than usual, and are corrected by the change that r²SCAN shows between the two. The field's k-mesh was a little too coarse. So the response is corrected by two thirds of the change that r²SCAN shows from that mesh to a converged one, since HSE06's electronic permittivity changed by about that share in our tests. Uncorrected, its mean is 7.97.", "Electronic permittivity ε∞, with the ions held: 8.33 in the plane of a and b and 7.79 along c, with a mean of 8.15. Well below the gap and above the vibrations, the mean gives a refractive index of 2.855, and the birefringence is 0.095, with the lower index for a field along c.", "Born charges in e, as means over directions: Cd +1.84 (principal values +1.44, +1.84 and +2.25), P1 −0.99 (principal values −1.37, −1.26 and −0.33), P2 −0.86 (principal values −1.40, −1.06 and −0.11).", "Static permittivity, with the ions free and the cell held: 10.0 in the plane of a and b and 9.62 along c, with a mean of 9.90. Of the 1.75 that the ions add to the mean, 0.58 comes from the vibration at 182 cm⁻¹ (kinetic energy 64% P and 36% Cd), 0.45 from that at 203 cm⁻¹ (64% P and 36% Cd) and 0.18 from that at 122 cm⁻¹ (81% P and 19% Cd). The polar vibrations' mean frequency, weighted by what each adds and taken over inverse squares, is 177 cm⁻¹. That leaves out those under 84 cm⁻¹, which together add only 0.06.", "Optical vibrations at Γ, without the longitudinal shift, run from 42 to 481 cm⁻¹, and number 69. The lowest one's kinetic energy is 70% Cd and 30% P, and the highest one's 100% P. With the field that a long polar wave brings, the highest frequency in any direction is 481 cm⁻¹."]}, "run_times": {"this_calculation": ["Our DFT code, HSE06 DFPT Γ-point phonons with their ground state (24 atoms, 16 k-points): 29 min on 32 vCPUs (Intel Xeon).", "Our DFT code, r²SCAN DFPT Γ-point phonons with their ground state, 2 runs (24 atoms): 5.0 min (16 k-points) and 5.1 min (32 k-points) on 16 vCPUs.", "Our DFT code, HSE06 single point (24 atoms, 16 k-points): 68 s on 16 vCPUs (AMD EPYC).", "Our DFT code, HSE06 DFPT permittivity and Born charges with their ground state (24 atoms, 16 k-points): 19 min on 32 vCPUs (Intel Xeon).", "Our DFT code, r²SCAN DFPT permittivity and Born charges with their ground state, 2 runs (24 atoms): 2.0 min (16 k-points) and 3.7 min (32 k-points, 400-point k-mesh for the field's response in a reduced basis) on 16 vCPUs.", "Together these used 30 vCPU-hours."]}}